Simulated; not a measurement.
{"film": "amorphous In–Zn oxide (In:Zn = 1:1)", "defect": "one added H", "method": "Plane-wave PAW DFT in VASP 6.6.1, with the potentials In_d, Ga_d_GW, Zn, O and H, at 450 eV, in a periodic amorphous cell of about 72 metal atoms, made self-consistent at the one k-point (¼, ¼, ¼). Each run begins with a rough one in PBEsol, which in a charged cell gives a BRMIX warning, as it starts from neutral atoms. Every run is a single point at a structure that r²SCAN relaxed in our DFT code, in a cell that a learned potential had quenched. A defect's structure is a minimum from a search about one site. It needn't be the lowest there, nor its charge the stable one. The cell has one defect for about 100 O, and a uniform background cancels any charge. Its O are matched to the perfect film's by the least movement, which also names any vacant site, and a distance from the defect is from the nearest of that site and its H. r²SCAN and LAK are meta-GGAs, and HSE06 is a screened hybrid. A shift is a core electron's binding energy, as XPS sees it, less its element's mean in the perfect cell. An initial-state shift has no hole, and is that of the depth of r²SCAN's 1s level, for the metals too. A shift with the hole comes from the cost in total energy of taking an electron from one atom's O 1s, In 3d, Ga 2p or Zn 2p shell and out of the cell, while the valence electrons relax, without spin, and the atoms and the other core electrons are held. That cost less the 1s level's depth is set against its mean over eight O, or two atoms of that metal, drawn at random from the perfect cell, and the difference is added to the initial-state shift. A defect's cell is aligned with the perfect one on the levels of the half of the atoms that lie furthest from the defect. The atoms described are any hydroxyl's O, the nearest metal to any H on metal and, where electrons are trapped, the nearby metal or pair of metals whose spheres gain most s electrons in r²SCAN. Beside an H, those must also match the metals that hold the electrons in our DFT code. If that leaves no O or no metal, the most changed one is added, which is that within 4 Å whose 1s level the defect moves most, up or down. In, Ga and Zn count as bonded to O within 2.65, 2.35 and 2.5 Å, and to H within 2.45, 2.2 and 2.25, and H to O within 1.3.", "film's_making": "The film is modelled by 7 cubic, periodic and stoichiometric cells of 162 atoms, with no surface and no hydrogen of their own. A learned potential cooled each from a melt, at 10 K/ps from 1,900 to 700 K, at no pressure. 5 more of this film's cells were dropped for beginning to crystallise. r²SCAN relaxed the cells to zero pressure, though a cube keeps a shear stress of about 1 GPa, and aged them: it put a vacancy (neutral, and +2) or a proton at each O, or a hydride beside each metal atom, relaxed, undid that and relaxed again, and kept any form that was over 0.04 eV lower with no O–O or metal–metal bond. A wider search can still find lower ones. A sputtered or ALD film isn't made so, and its structure may differ.", "known_errors": "An initial-state shift can have the wrong sign beside a defect: in our first 450 or so defects, r²SCAN's hole added 0.4 to 1.0 eV at a hydroxyl, and took 0.3 to 1.0 eV from a metal with trapped electrons, 0.2 ± 0.1 from a hydride's metal and 0.1 ± 0.2 from an O beside a vacancy. Beside a charged defect that was alone, with no free carriers, the shifts would be roughly 0.2 eV higher for each positive charge and lower for each negative one, which can be 100% of them, and that isn't added. The few drawn atoms leave the zero of the shifts with a hole unsure by about 0.04 eV, or 8% of a shift of 0.5 eV. In five defects' cells, a cutoff of 600 eV or four k-points moved r²SCAN's shifts by at most 0.01 eV, or 2% of their mean size. Between gases, such shifts were within about 5% of those of PySCF with all electrons, though each metal had only two or three gases. No larger cell was tried, and no second code has repeated a film.", "lab_check": "Against hydroxyls' measured O 1s shifts in eight crystalline hydroxides and oxyhydroxides, r²SCAN's were 14% (0.16 eV) off on average, mostly too small, which passes our bar of 25%. LAK's and HSE06's were 12% off. In amorphous InGaZnO₄, ZnGa₂O₄ and ZnAl₂O₄, seven separations of O 1s from a metal's line, less the same in that metal's own oxide, were 92% (0.23 eV) off in r²SCAN, which misses that bar, though the sources themselves scatter by 0.1 to 0.3 eV. The shifts of metal–metal bonds in GaSe and InSe had the right sign and were 33% too small, but are too few for a test. No shift at a vacancy or a hydride was checked.", "series": "XPS shifts: added H atoms in amorphous In–Zn oxide (In:Zn = 1:1)", "cell": {"name": "cell 6, site 132", "atoms_with_no_defect": "In36 Zn36 O90", "side_Å": 12.78, "film's_density_g/cm³": 6.32}, "charge": "−1", "hydrogen_is": "H on metal", "atoms_within_4_Å_of_the_defect_or_described_below,_by_their_numbers_in_this_cell,_xyz_in_Å": "H 162: 0.00 0.00 0.00; Zn 46: -0.21 0.37 -1.65; Zn 55: -0.77 -1.65 0.23; O 112: -1.38 -1.36 -1.74; O 141: -1.68 -1.05 1.91; Zn 38: -0.26 2.73 0.33; O 150: 0.68 2.35 -1.30; O 99: 0.96 -2.61 0.45; O 132: -0.53 1.84 2.20; O 75: 1.28 -0.75 -2.62; Zn 70: 1.73 -2.24 -1.36; O 138: 2.76 -0.06 1.65; O 155: -1.63 1.68 -2.45; In 27: 1.95 -1.85 2.30; In 31: -0.69 0.13 3.47; Zn 37: 3.68 0.12 -0.04; Zn 63: -2.47 2.22 1.75; O 95: -2.27 3.03 -0.03; O 87: -2.22 -3.24 0.08; O 127: 2.75 2.69 0.85; In 8: 2.29 1.77 2.72; In 10: -3.38 -1.83 -1.03", "about_this_form": ["This form came from a search for H on metal, which usually isn't the lowest at this charge: in r²SCAN a hydroxyl beside a metal–metal bond is often lower."], "atoms": [{"line": "O 1s of atom 112", "is": "the most changed O within 4 Å", "neighbours_(and_how_many_O_each_metal_has)": "Zn at 1.94 Å (4 O), Zn at 2.08 Å (4 O), Zn at 2.09 Å (4 O), In at 2.18 Å (5 O)", "from_the_defect_Å": 2.6, "in_the_perfect_film": "Zn at 1.99 Å (4 O), Zn at 2.05 Å (4 O), Zn at 2.06 Å (4 O), In at 2.26 Å (5 O)", "moved_from_there_Å": 0.27, "initial-state_shift_in_r²SCAN_eV": -0.5, "of_which_the_change_from_the_perfect_film_eV": -0.58, "shift_with_the_hole_eV": {"r²SCAN": -0.59, "LAK": -0.6, "HSE06": -0.63}}, {"line": "Zn 2p of atom 46", "is": "the nearest metal to an H on metal", "neighbours": "O at 2.08, 2.09, 2.10 and 2.20 Å; H at 1.70 Å; nearest metal Zn at 2.82 Å", "from_the_defect_Å": 1.7, "in_the_perfect_film": "O at 1.99, 2.02, 2.03 and 2.06 Å; nearest metal Zn at 2.92 Å", "moved_from_there_Å": 0.29, "initial-state_shift_in_r²SCAN_eV": 0.07, "of_which_the_change_from_the_perfect_film_eV": -0.37, "shift_with_the_hole_eV": {"r²SCAN": -0.08, "LAK": -0.12, "HSE06": -0.13}}], "other_atoms_within_4_Å": {"columns": "the atom (and its neighbours), its distance from the defect in Å, its initial-state shift in r²SCAN, and the change in that from the perfect film, in eV", "rows": ["Zn 55 (4 O and 1 H, was 4 O) 1.83 0.07 -0.01", "O 141 (In2Zn2) 2.76 -0.16 0.04", "Zn 38 (4 O) 2.76 0.14 -0.09", "O 150 (InZn3) 2.77 0.03 -0.47", "O 99 (In2Zn2) 2.82 0.27 -0.14", "O 132 (InZn3) 2.92 0.21 -0.05", "O 75 (Zn4) 3.01 0.27 -0.14", "Zn 70 (4 O) 3.14 0.12 -0.05", "O 138 (In3Zn, was In2Zn) 3.22 0.26 0.19", "O 155 (In2Zn2) 3.38 -0.06 -0.12", "In 27 (5 O) 3.54 0.06 0.07", "In 31 (6 O) 3.54 0.11 0.03", "Zn 37 (4 O) 3.69 0.00 0.02", "Zn 63 (4 O) 3.75 -0.07 0.04", "O 95 (In2Zn2) 3.79 -0.02 -0.03", "O 87 (InZn3) 3.93 -0.07 -0.20", "O 127 (In3Zn) 3.94 -0.21 -0.07", "In 8 (5 O) 3.97 -0.06 0.07", "In 10 (5 O) 3.98 0.11 -0.10"]}, "initial-state_shifts_in_r²SCAN_of_the_cell's_90_O": {"mean_change_from_the_perfect_film_of_the_11_within_4_Å_eV": -0.14, "greatest_eV": {"here": 0.52, "at_the_same_sites_in_the_perfect_film": 0.5}, "number_over_+0.8_eV": {"here": 0, "at_the_same_sites_in_the_perfect_film": 0}}, "rough_addition_to_the_shifts_beside_the_defect_if_it_were_alone,_with_no_background_or_free_carriers,_as_a_point_charge_in_the_film's_calculated_static_permittivity_eV": -0.18, "mean_seconds_for_one_hole_on_16_vCPUs,_with_the_last_two_starting_from_r²SCAN's_orbitals": {"the start in PBEsol": 206, "r²SCAN": 440, "LAK": 488, "HSE06": 2042}, "run_times": ["r²SCAN ground state, with core levels and field gradients, in VASP, 2 runs (162 to 163 atoms): 358 to 517 s each on 16 vCPUs (AMD EPYC, Intel Xeon).", "single points with a core hole in r²SCAN, then LAK, then HSE06, in VASP, 2 runs (163 atoms): 3,120 to 3,237 s each on 16 vCPUs (AMD EPYC, Intel Xeon).", "LAK ground state, with core levels and field gradients, in VASP (163 atoms): 824 s on 16 vCPUs (AMD EPYC).", "HSE06 ground state, with core levels and field gradients, in VASP (163 atoms): 2,033 s on 16 vCPUs (Intel Xeon)."]}